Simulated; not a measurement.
{"formula": "Rb5H3Cl2", "space_group": "C2/m", "property": "relaxed structure and formation energy", "method": {"name": "r²SCAN+rVV10", "program": "dft"}, "notes": ["A learned potential took the relaxation's first steps, and DFT finished it. No distortion of lower symmetry was looked for, except any that an order of spins or orbitals brings, so the crystal may be unstable against one.", "The hull is built from a list of measured and predicted phases of these elements, in the same method. Most of those were relaxed by a learned potential and then loosely by DFT, which in a few left the potential's cell as it was.", "The formation energy leaves out zero-point energy, which matters with so much hydrogen.", "A label such as Rb1 counts that element's sites, in the structure's order.", "The formation energy is relative to bcc Rb, H₂ molecules and Cl₂ molecules.", "Our list of phases has no other structure of this formula, so none was compared.", "The gap in r²SCAN+rVV10 is typically 20 to 30% too narrow, by our tests."], "structure": {"cell": {"a": 15.374, "b": 4.324, "c": 11.043, "beta": 125.5}, "sites": [["Rb", "2a", 0, 0, 0], ["Rb", "4i", 0.0885, 0, 0.4102], ["Rb", "4i", 0.3016, 0, 0.1878], ["H", "2d", 0, 0.5, 0.5], ["H", "4i", 0.1139, 0, 0.8752], ["Cl", "4i", 0.328, 0, 0.7326]], "relaxed_in": "r²SCAN+rVV10", "before_relaxation": {"source": "a calculated one from the Alexandria database", "space_group": "C2/m", "cell": {"a": 15.545, "b": 4.439, "c": 11.204, "beta": 125.13}, "sites": [["Rb", "2a", 0, 0, 0], ["Rb", "4i", 0.0885, 0, 0.4102], ["Rb", "4i", 0.3049, 0, 0.187], ["H", "2d", 0, 0.5, 0.5], ["H", "4i", 0.1136, 0, 0.8748], ["Cl", "4i", 0.3275, 0, 0.7332]]}}, "values": {"formation_energy_eV_per_atom": -1.059, "energy_above_hull_meV_per_atom": 21, "cohesive_energy_eV_per_atom": 2.44, "band_gap_eV": 3.47, "gap_is_direct": false, "least_direct_gap_eV": 3.73, "density_g_per_cm3": 2.79, "volume_Å3_per_atom": 29.88, "magnetic_order": "none", "dimensions_of_bonding": 3, "is_polar": false, "nearest_neighbours_Å": {"Rb–H": 2.79, "Rb–Cl": 3.32}, "neighbours": {"Rb1": "2 H at 2.79 Å (180° apart) and 4 Cl at 3.36 Å [RbH₂Cl₄ octahedron, angles 80 to 100°]", "Rb2": "3 H (1 at 2.87 and 2 at 3.01 Å) and 3 Cl (1 at 3.32 and 2 at 3.34 Å) [RbH₃Cl₃ octahedron, angles 81 to 95°]", "Rb3": "4 H (2 at 2.81, 1 at 2.95 and 1 at 3.00 Å) and 2 Cl at 3.38 Å (Cl–Rb–Cl 79°) [RbH₄Cl₂ octahedron, angles 79 to 101°]", "H1": "6 Rb (2 at 3.00 and 4 at 3.01 Å)", "H2": "5 Rb at 2.79 to 2.95 Å", "Cl": "7 Rb at 3.32 to 3.38 Å"}, "shortest_distances_of_other_pairs_Å": {"Rb–Rb": 3.83}, "lowest_mixture_of_other_formulas": [{"formula": "RbH", "space_group": "Fm-3m", "share_of_atoms": 0.6, "formation_energy_eV_per_atom": -0.279, "structure_is_from": "the Materials Project"}, {"formula": "RbCl", "space_group": "Pm-3m", "share_of_atoms": 0.4, "formation_energy_eV_per_atom": -2.282, "structure_is_from": "the Materials Project"}], "energy_above_that_mixture_meV_per_atom": 21}, "notes_on_the_results": {"notes": ["The RbCl in the mixture lies 5 meV per atom below its usual form, which is in space group Fm-3m (COD 9009736).", "The relaxed crystal is itself among the listed phases, one from Alexandria.", "No moments survive from a start with parallel spins.", "The band gap is indirect, from the zone-boundary point k = (0.5, 0.5, 0) to the zone-boundary point k = (1, 0, −0.5). The least direct gap lies at the zone-boundary point k = (1, 0, −0.5). Here k is in the reciprocal axes of the conventional cell."], "on_the_method": {"known_error": "On compounds with a large volume per atom in our tests, it missed measured formation enthalpies by 0.06 eV per atom and volumes by 1.7% on average. Its competing phases and elements may have used any of our builds. Put on one zero, their energies agreed within 0.13 meV per atom in nine of ten, but about one magnetic run in fifty ended in another state."}}, "run_times": {"relaxation_and_ground_state": ["The learned potential PET-MAD, first guess at the structure, which DFT may not use (10 atoms): 12 s on 4 vCPUs (Intel Xeon).", "r²SCAN+rVV10 single point (10 atoms, 36 k-points, spin-polarised): 12 s on 4 vCPUs (Intel Xeon).", "r²SCAN+rVV10 relaxation, 2 runs (10 atoms): 6 s (36 k-points, 5 steps) and 7 s (135 k-points, 2 steps) on 16 vCPUs (Intel Xeon).", "r²SCAN+rVV10 single point with band energies, 2 runs (10 atoms, 36 k-points): 8 s (bands at 88 k-points) and 11 s (bands at 54 k-points) on 16 vCPUs (Intel Xeon).", "r²SCAN+rVV10 single point with band energies (10 atoms, 36 k-points, bands at 11 k-points): 9 s on 4 vCPUs (Intel Xeon).", "Together these used 11 vCPU-minutes."]}}